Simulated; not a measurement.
{"formula": "CuIn5Se4S4", "space_group": "P-42m", "property": "large polarons", "method": {"name": "r²SCAN+rVV10, by Fröhlich's model and Feynman's solution of it, from the band masses, the Born charges and the vibrations at Γ, with the response to a field in r²SCAN", "program": "dft", "known_error": "In our tests on six simple semiconductors and halides, the electrons' coupling lay within 20% of the value that follows from measurements in five (listed by Devreese, arXiv:cond-mat/0004497) and was half of it in CuCl (whose measured phonon we took from memory), and holes, edges of d or f bands and compounds of Pb, Bi or Po weren't tested."}, "notes": ["Spin–orbit coupling is left out. Where an edge is made of the levels of In or Se, other than s levels, it can change that carrier's mass severalfold, and the other values change with the mass.", "Masses are in electron masses, at the polar phonons' energy from each band edge, and α is the Fröhlich coupling. The model leaves out short-range forces, which can trap a carrier whatever its α.", "Here k is in the reciprocal vectors of the cell that is given.", "The remaining notes are on the crystal's structure and ground state.", "r²SCAN+rVV10 puts Cu's and Ag's filled d levels too high, so such a compound's gap is typically 0.6 to 1.1 eV too narrow, and can close."], "caution": "Some of these results are doubtful; see the notes after them.", "structure": {"cell": {"a": 5.673, "c": 11.212}, "sites": [["Cu", "1a", 0, 0, 0], ["In", "1b", 0.5, 0.5, 0.5], ["In", "4m", 0, 0.5, 0.2256], ["Se", "4n", 0.2243, 0.2243, 0.3782], ["S", "4n", 0.2512, 0.2512, 0.8993]], "relaxed_in": "r²SCAN+rVV10", "starting_structure": "a calculated one, made by putting other elements into a structure from the Materials Project or the Crystallography Open Database and relaxing it with the learned potential PET-OMat"}, "values": {"electron_frohlich_coupling": 0.465, "electron_polaron_binding_meV": 10, "electron_polaron_mass_m_e": 0.15, "hole_frohlich_coupling": 1.61, "hole_polaron_binding_meV": 36, "hole_polaron_mass_m_e": 2.6, "mean_longitudinal_polar_phonon_meV": 22}, "ground_state": {"method": "r²SCAN+rVV10", "program": "dft", "energy_above_hull_meV_per_atom": 32, "magnetic_order": "none"}, "notes_on_the_results": {"notes": ["ε∞ is 7.44 and ε₀ is 11.6, and 1/ε∞ − 1/ε₀, as a mean over directions, is 0.0481. The longitudinal polar modes that screen most lie between 8 and 43 meV. One mean stands for them only roughly.", "Electrons, at Γ: the conductivity mass is 0.14, and α uses ⟨√m⟩² = 0.14. Summed over the polar modes, α is 0.46, and with a mean phonon of 22 meV the length √(ħ/2mω) is 35.3 Å. The polaron is bound by 10.4 meV, and its mass is 0.15.", "Holes, at Γ: the conductivity mass is 1.9, and α uses ⟨√m⟩² = 1.6, over 3 bands. Summed over the polar modes, α is 1.61, and with a mean phonon of 22 meV the length √(ħ/2mω) is 10.5 Å. The polaron is bound by 36.2 meV, and its mass is 2.6. The bands' mixing, which is left out, would make the polaron heavier. By direction and band, the masses run from about 0.21 to 5.0 or more, so one mass stands for them only roughly. Another valley at a point near k = (0.41, 0.41, 0.5), 0.06 eV further from the gap, is left out.", "Each band within 0.12 eV of an edge is calculated out to 0.4 Å⁻¹ from it, and interpolated smoothly between the calculated directions. The conductivity mass is from the carriers' mean squared speed in those bands, by Boltzmann's weights. Their kT is set to two fifths of the phonons' energy, so that a parabolic band's current would be carried at that energy.", "For the coupling and the range of masses, a band is taken as a parabola in each direction, which understates α and the polaron's mass where it flattens further out. Where it doesn't reach the phonons' energy, the parabola is fitted where it comes nearest to that, and is rough. In the coupling, a split-off band counts by its Boltzmann factor at 300 K, or is left out if it's over 0.04 eV away and flat in some direction. A polaron's mass is the conductivity mass times the factor that Feynman's whole solution gives for the ellipsoid that best fits its band.", "With so narrow a calculated gap, ε∞ and a light band's mass can be far off, and the polarons' values with them."]}, "run_times": {"this_property": ["r²SCAN+rVV10 finite-difference Γ-point phonons with their ground state (14 atoms, 100 k-points): 3.2 min on 16 vCPUs (Intel Xeon).", "r²SCAN DFPT permittivity and Born charges with their ground state (14 atoms, 100 k-points, further k-points of its own for the field's response): 66 s on 16 vCPUs (AMD EPYC).", "r²SCAN+rVV10 single point with band energies, 3 runs (14 atoms, 64 k-points): from 11 s (bands at 21 k-points) to 17 s (bands at 49 k-points) on 16 vCPUs (AMD EPYC), summing to 40 s.", "r²SCAN+rVV10 single point with band energies (14 atoms, 64 k-points, bands at 15 k-points): 25 s on 4 vCPUs (AMD EPYC).", "Together these used 81 vCPU-minutes."]}}